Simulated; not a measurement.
{"film": "amorphous In–Ga–Zn oxide (In:Ga:Zn = 1:3:6)", "defect": "one H in an oxygen vacancy", "series": "Single H atoms in oxygen vacancies in amorphous In–Ga–Zn oxide (In:Ga:Zn = 1:3:6), from site to site", "method": "Plane-wave PAW DFT in our DFT code, at the one k-point (¼, ¼, ¼) and at the film's own fixed lattice. r²SCAN found the structures, with the middle of a smooth cutoff at 330 eV in the searches and then at 540 eV. HSE06, DD-PBE0 and HISS are single points at those structures, at 510 eV. DD-PBE0 has 1/ε∞ = 0.288 of exact exchange, by the film's calculated ε∞, and HISS is a double range-separated hybrid. An even number of electrons was relaxed without spin, and then tested for a lower magnetic state in r²SCAN, but in the hybrids only at saddles with a narrow gap. \"HSE06, relaxed\" is no single point, but has each structure converged again in HSE06. At each charge DFT relaxed starting structures about the site, and for a full shell that stayed there a learned potential proposed more. The lowest form at the site was taken, which needn't be the lowest in the cell. Where hops were searched, it then settled, step by step, into any lower minimum that it reaches with its electrons kept, either over less than 0.2 eV or, if that minimum is no hop away, by a way no higher than its lowest hop. Values are for the settled form unless they say otherwise. Only forms with the H on metal were searched, and a hydroxyl beside trapped electrons may lie lower. Further electrons count as the defect's if a metal within 4.2 Å of the H has a good share of them, so their trap may be a new bond beside it. Some starts at −1 moved metals or an O by 1 to 3 Å to make room for one, and how fast such a form arises is unknown. The learned potential followed up only the first round of those starts, and only where that gave a new or lower form. A formation energy has the Fermi level at the conduction edge, counts O from ½O₂ and H from ½H₂ at rest, and has Kumagai and Oba's correction for a charge's images. A level (q/q′) is the Fermi level at which those charges tie. Levels are counted from the same method's conduction edge in the perfect cell, with its atoms at rest, so a negative one is in the gap and a positive one in the band. That edge is at Γ, from a 2×2×2 mesh. Electrons that spread over more than a quarter of the atoms are the band's, and give no value. Atoms' shares and charges, lengths and harmonic wavenumbers are r²SCAN's. A free energy adds the ideal gas and three modes for each atom that comes or goes, and no other change in the film's vibrations or edges. To see whether the glass itself had relaxed, each full shell's form was undone, with any missing O put back in the best of up to 25 holes. A form one hop away wasn't, and may include such a gain. It's the end of one of the lowest few hops, and others may end lower. In, Ga and Zn count as bonded to O within 2.65, 2.35 and 2.5 Å, and to H within 2.45, 2.2 and 2.25. A bond to O is broken or made if it passes that by 0.15 Å on both sides. Coordinates are in Å from the O, the vacant site, the H or the middle of two H.", "film's_making": "The film is modelled by 8 cubic, periodic and stoichiometric cells of 154 atoms, with no surface and no hydrogen of their own. A learned potential cooled each from a melt, at 10 K/ps from 1,900 to 700 K, at no pressure. r²SCAN relaxed the cells to zero pressure, though a cube keeps a shear stress of about 1 GPa, and aged them: it put a vacancy (neutral, and +2) or a proton at each O, or a hydride beside each metal atom, relaxed, undid that and relaxed again, and kept any form that was over 0.04 eV lower with no O–O or metal–metal bond. A wider search can still find lower ones. A sputtered or ALD film isn't made so, and its structure may differ.", "known_errors": "At 34 sites r²SCAN's search was repeated with twice the effort and another seed. Of their 60 forms, 49 kept their energy within 0.05 eV. Seven came out lower, by up to 0.4 eV (about 30% of r²SCAN's gap), and four higher, by up to 0.75. Forms in five compositions were relaxed again in cells eight times as large, in r²SCAN at the lower cutoff and with no new search. Some bare vacancies then gave their electrons to the band, and fell by 0.4 to 1.5 eV (30% of r²SCAN's gap or more), so the small cell can hold forms that a film wouldn't. They were all three neutral ones whose filled level lay within 0.3 eV of the conduction edge, three of 13 from there to 0.7, and seven of nine at +1 within 0.6, but none of 13 deeper forms. With electrons kept at the defect, 39 levels moved by 0.05 eV (root mean square; 4% of that gap), and 81 formation energies by 0.06, but 20 others, in which more than five atoms move over 0.5 Å, by 0.18 (15%). At the same structures, 16 r²SCAN levels differed in VASP by 0.04 eV, and 40 formation energies by 0.07 (root mean squares; 3 and 5% of the gap). From each method's conduction edge, 29 levels lay on average 0.57 eV higher in r²SCAN than in the RPA with G₀W₀'s edge, and 0.40 higher in HSE06 (19 and 14% of G₀W₀'s gap). DD-PBE0's and HISS's differed from the RPA's by 2 and 5% of it (root mean squares), though their gaps are 17% wider. Those tests were made before starts that rearrange the film were added at −1. With about twice the starts, that form's energy then stayed within 0.05 eV at 11 of 16 sites, fell at two, by up to 0.7 eV (about half of r²SCAN's gap), and rose at three, by up to 0.5. In cells eight times as large, 20 forms with two electrons trapped beside one H were relaxed again too. Five of the nine whose filled level lay over r²SCAN's conduction edge or within 0.3 eV of it gave them to the band, but none of 11 deeper ones. With their electrons kept, their levels moved by 0.05 eV (root mean square; 3% of r²SCAN's gap). ", "lab_check": "We found no measured thermodynamic level or formation energy of this defect in an amorphous film, so those and their trends with composition are unchecked. In crystalline ZnO, r²SCAN makes H on an O site a shallow donor, as is observed. Five of hydrogen's harmonic wavenumbers in crystalline ZnO and In₂O₃ were 5.3% from measured ones in r²SCAN (root mean square, with the stretches' anharmonicity taken out), which just misses our bar of 5%. This defect's two were 8% low and 5% high. HSE06's gap of amorphous InGaZnO₄ is 21% under measured ones, and DD-PBE0's and HISS's are 8 to 9% over.", "cell": {"atoms": "In7 Ga21 Zn42 O84", "side_Å": 12.43, "film's_density_g/cm³": 5.44}, "site": "cell 6, site 96 (In3Zn), an O that was chosen at random, apart from its cell's others", "that_O_in_the_perfect_film": {"its_metals_(and_how_many_O_each_has)": "In at 2.12 Å (5 O), Zn at 2.15 Å (5 O), In at 2.29 Å (6 O), In at 2.41 Å (6 O)", "Bader_charge_e": -1.3, "electron's_potential_energy_over_the_mean_at_O_eV": 0.44, "atoms_within_3.5_Å_xyz": "O 0.00 0.00 0.00; In 0.94 -1.11 1.55; Zn -2.12 0.28 0.27; In -0.28 0.50 -2.22; In 2.03 1.19 -0.52; O 0.39 2.51 -1.16; O -1.57 1.81 1.52; O -0.74 -2.40 1.42; O 1.82 0.10 -2.28; O 2.81 -0.25 0.88; In -0.91 -2.81 -0.63; O -0.92 -1.63 -2.45; O -2.37 0.77 -1.91; O -2.70 -1.63 -0.35; Zn -0.71 3.12 0.36"}, "cell's_gap_eV": {"r²SCAN": 1.45, "HSE06": 2.62, "DD-PBE0": 3.69, "HISS": 3.51, "HSE06, relaxed": 2.67}, "calculated_static_permittivity_in_the_correction": 11.7, "charges": [{"charge": "+1", "starting_structures": "29", "hydrogen_is": "H on metal", "hydrogen": [{"nearest_O_Å": 2.613, "its_metals": "In at 1.86 Å (4 O), In at 2.30 Å (5 O)", "Bader_charge_e": -0.46}], "from_the_chosen_site_Å": 0.52, "film's_change": {"furthest_move": "In by 0.61 Å", "move_over_0.5_Å": "1 In", "bonds_broken": "1 In–O", "bonds_made": "1 In–O"}, "atoms_within_3.5_Å_xyz": "H 0.00 0.00 0.00; In 0.67 -1.15 1.30; In 1.82 1.10 -0.90; O 2.53 -0.32 0.56; O -1.95 1.63 1.05; O 0.03 2.36 -1.47; O -1.05 -2.38 1.06; Zn -2.81 0.27 -0.14; In -0.68 0.60 -2.71; O 1.34 0.02 -2.58; Zn -1.10 3.08 0.02; In -1.24 -2.88 -0.96; O 0.23 -0.52 3.26; In -1.21 0.99 2.93; O -1.24 -1.59 -2.74", "H's_wavenumbers_cm⁻¹": [1313, 762, 503], "formation_energy_eV": {"r²SCAN": 3.0, "HSE06": 3.01, "DD-PBE0": 3.48, "HISS": 3.61, "HSE06, relaxed": 3.03}, "of_which_the_images'_correction_in_r²SCAN_eV": 0.12, "to_add_for_a_free_energy_eV": {"for its O, against 0.2 bar of O₂": {"100 °C": -0.36}, "for its H, against 0.05 bar of H₂": {"100 °C": 0.27, "250 °C": 0.39}, "note": "Those two gases can't be in equilibrium together. In H₂, water sets a far lower potential for O, which wasn't calculated."}}, {"charge": "0", "starting_structures": "10, of which 9 gave electrons to the conduction band", "hydrogen_is": "H on metal", "hydrogen": [{"nearest_O_Å": 2.658, "its_metals": "Zn at 1.73 Å (4 O), In at 2.03 Å (5 O)", "Bader_charge_e": -0.49}], "trapped_electrons": {"of_the_highest_filled_level": "In with 4 O has 20% (and gains 0.37 e)"}, "from_the_chosen_site_Å": 0.65, "film's_change": {"furthest_move": "In by 0.19 Å"}, "trapped_electrons'_Kohn–Sham_level_eV": {"r²SCAN": 0.33, "HSE06": -0.07, "DD-PBE0": -0.93, "HISS": -0.41, "HSE06, relaxed": -0.32}, "formation_energy_eV": {"r²SCAN": 3.88, "HSE06": 3.72, "DD-PBE0": 3.78, "HISS": 4.07, "HSE06, relaxed": 3.7}}, {"charge": "−1", "starting_structures": "81, of which 39 gave electrons to the conduction band, 3 trapped their charge elsewhere in the film and 3 went to another place or bonding", "hydrogen_is": "H on metal", "hydrogen": [{"nearest_O_Å": 2.623, "its_metals": "Zn at 1.62 Å (3 O), In at 1.94 Å (5 O)", "Bader_charge_e": -0.47}], "trapped_electrons": {"of_the_highest_filled_level": "In with 4 O has 26% (and gains 0.83 e), In with 5 O has 6% (and gains 0.19 e)", "closest_of_those_metals": "In–In at 3.07 Å, against 3.28 in the perfect film"}, "from_the_chosen_site_Å": 0.88, "film's_change": {"furthest_move": "O by 0.40 Å"}, "atoms_within_3.5_Å_xyz": "H 0.00 0.00 0.00; Zn -1.47 0.11 0.69; In 0.41 0.45 -1.84; O -1.71 0.64 -1.89; O -1.98 -1.80 -0.01; O 1.19 2.31 -0.67; O -0.76 1.68 1.97; O -0.15 -1.76 -2.04; In 1.79 -1.03 2.01; In -0.14 -2.94 -0.23; O 0.03 -2.40 1.79; Ga -2.14 -1.19 -1.76; O 2.50 -0.08 -1.77; In 2.92 0.98 -0.03; Zn 0.10 3.00 0.84", "H's_wavenumbers_cm⁻¹": [1554, 1015, 707], "trapped_electrons'_Kohn–Sham_level_eV": {"r²SCAN": 0.23, "HSE06": -0.28, "DD-PBE0": -1.17, "HISS": -0.66, "HSE06, relaxed": -0.42}, "formation_energy_eV": {"r²SCAN": 4.41, "HSE06": 3.97, "DD-PBE0": 3.59, "HISS": 3.97, "HSE06, relaxed": 3.93}, "of_which_the_images'_correction_in_r²SCAN_eV": 0.1, "to_add_for_a_free_energy_eV": {"for its O, against 0.2 bar of O₂": {"100 °C": -0.36}, "for its H, against 0.05 bar of H₂": {"100 °C": 0.32}, "note": "Those two gases can't be in equilibrium together. In H₂, water sets a far lower potential for O, which wasn't calculated."}}], "level_(+1/−1)_from_the_conduction_edge_eV": {"r²SCAN": 0.7, "HSE06": 0.48, "DD-PBE0": 0.06, "HISS": 0.18, "HSE06, relaxed": 0.45}, "stable_charge_at_the_conduction_edge,_before_any_hop": {"r²SCAN": "+1", "HSE06": "+1", "DD-PBE0": "+1", "HISS": "+1", "HSE06, relaxed": "+1"}, "those_methods_agree_on_it": true, "formation_energy_of_this_site's_vacancy_with_no_H,_before_any_settling_elsewhere,_by_charge_eV": {"+2": {"r²SCAN": 2.96, "HSE06": 3.18, "DD-PBE0": 4.08, "HISS": 3.93, "HSE06, relaxed": 3.22}, "0": {"r²SCAN": 3.38, "HSE06": 3.14, "DD-PBE0": 3.24, "HISS": 3.62, "HSE06, relaxed": 3.14}}, "energy_of_filling_it_from_H₂,_for_each_H,_with_electrons_at_the_conduction_edge_eV": {"from charge 0 to +1": {"r²SCAN": -0.38, "HSE06": -0.14, "DD-PBE0": 0.24, "HISS": -0.02, "HSE06, relaxed": -0.11}, "from charge +2 to +1": {"r²SCAN": 0.04, "HSE06": -0.17, "DD-PBE0": -0.6, "HISS": -0.32, "HSE06, relaxed": -0.19}}, "notes": ["At charge 0, in r²SCAN, HSE06, HISS and relaxed HSE06, the highest filled level lies over the conduction edge or within 0.6 eV of it, so in a larger cell the band may take its electrons.", "At charge −1, in r²SCAN and HSE06, the highest filled level lies over the conduction edge or within 0.3 eV of it, so in a larger cell the band may take its electrons."], "note_on_the_runs": "A run of rough relaxations has up to four, with the time of all and the steps of the longest.", "run_times": ["rough r²SCAN relaxations of a search, in our DFT code, 21 runs (154 atoms): 48 to 357 s each on 8 vCPUs (AMD EPYC).", "relaxations with a learned potential, and not DFT, 2 runs (154 atoms): 3 s each on one shared H100.", "rough r²SCAN relaxations of a search, in our DFT code, 21 runs (154 atoms): 255 to 2,150 s each on 4 vCPUs (AMD EPYC, Intel Xeon).", "r²SCAN relaxation and single point, in our DFT code, 5 runs (154 atoms): 177 to 477 s each on 8 vCPUs (AMD EPYC, Intel Xeon).", "single points in HSE06, DD-PBE0, HISS, with the search for lower states, in our DFT code, 3 runs (154 atoms): 36 to 46 s each on one H200.", "HSE06 relaxation and single point, in our DFT code, 3 runs (154 atoms): 19 to 25 s each on one H200.", "r²SCAN force constants by finite differences, in our DFT code, 3 runs (154 atoms): 198 to 246 s each on 8 vCPUs (AMD EPYC, Intel Xeon).", "single points in HSE06, DD-PBE0, HISS, with the search for lower states, in our DFT code (154 atoms): 215 s on one H100.", "HSE06 relaxation and single point, in our DFT code (154 atoms): 57 s on one H100.", "the molecule O₂ in each method, in our DFT code (2 atoms): 270 s on 8 vCPUs (AMD EPYC).", "the molecule H₂ in each method, in our DFT code (2 atoms): 46 s on one H200.", "single points in r²SCAN, HSE06, DD-PBE0, HISS, with the search for lower states, in our DFT code (154 atoms): 112 s on one H200.", "single points in HSE06, with the search for lower states, in our DFT code (154 atoms): 38 s on one H200."]}